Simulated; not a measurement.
{"formula": "C10H9NO6Zn", "space_group": "P-1", "property": "orbital make-up of the electronic states", "method": {"name": "r²SCAN+rVV10, with Löwdin's projections of the states", "program": "our DFT code", "known_error": "In our tests on 61 crystals, our DFT code and VASP agreed within 0.05 eV on a centre and 1 point on a share nine times in ten, but another choice of orbitals often changes a share by 10 to 60% of itself, and typically moves a centre by 0.1 eV, or by 0.3 for an early metal's d and 0.7 for a metal's p."}, "notes": ["Our DFT code projects the states on free atoms' orbitals, made orthogonal by Löwdin's method, and our own script averages over energy, so counts and shares are approximate.", "A shell's centre is the mean energy of the middle 80% of its filled states, over all its element's atoms, and its marks are the means around their 10% and 90% points. Its count includes its share of the bonds, so a formally empty shell has one too.", "In our tests against measurement (in arXiv:1505.05245 and arXiv:2007.11150), r²SCAN put the d states of Zn and Cd 1.6 to 3.2 eV too high.", "Energies are from the valence-band top, and states are counted down to −12 eV, or −17 for Zn 3d. A shell may have gaps between its marks, so its centre is a mean and needn't be a level. Weight in a distant band can pull a mark far out, and the centre too.", "The shares of the highest filled and the lowest empty state are means over any states that are degenerate with them. Those within 0.3 eV can differ, since a flatter band nearby can outweigh that state.", "The rest of the states lies in shells that aren't named, such as most elements' outer s, or in no orbital, as between the atoms. Most metals' empty p shells aren't projected on, so their neighbours' counts and shares take in part of that weight.", "The remaining notes are on the crystal's structure and ground state.", "The gap in r²SCAN+rVV10 is typically 20 to 30% too narrow, by our tests."], "caution": "Some of these results are doubtful; see the notes after them.", "values": {"filled_shells": {"N 2p": {"electrons_per_atom": 4.1, "centre_eV": -6.89, "lower_mark_eV": -9.8, "upper_mark_eV": -3.6}, "H 1s": {"electrons_per_atom": 0.7, "centre_eV": -5.94, "lower_mark_eV": -11.2, "upper_mark_eV": -3.1}, "Zn 3d": {"electrons_per_atom": 9.9, "centre_eV": -4.26, "lower_mark_eV": -6.1, "upper_mark_eV": -2.5}, "C 2p": {"electrons_per_atom": 2.5, "centre_eV": -4.68, "lower_mark_eV": -9.3, "upper_mark_eV": -0.8}, "O 2p": {"electrons_per_atom": 4.8, "centre_eV": -3.0, "lower_mark_eV": -7.2, "upper_mark_eV": -0.4}}, "shares_within_0.3_eV_of_the_valence_band_top_percent": {"O 2p": 66, "C 2p": 29, "N 2p": 2, "Zn 3d": 1, "the rest": 2}, "shares_within_0.3_eV_of_the_conduction_band_bottom_percent": {"C 2p": 78, "O 2p": 17, "the rest": 5}, "shares_of_the_highest_filled_state_percent": {"O 2p": 65, "C 2p": 31, "N 2p": 2, "Zn 3d": 1, "the rest": 2}, "shares_of_the_lowest_empty_state_percent": {"C 2p": 76, "O 2p": 17, "the rest": 6}}, "structure": {"cell": {"a": 7.648, "b": 8.916, "c": 8.891, "alpha": 115.15, "beta": 102.21, "gamma": 100.67}, "sites": [["N", "2i", 0.2437, 0.1709, 0.0915], ["H", "2i", 0.0802, 0.9418, 0.6833], ["H", "2i", 0.126, 0.1779, 0.1293], ["H", "2i", 0.127, 0.2119, 0.8806], ["H", "2i", 0.1798, 0.4804, 0.3444], ["H", "2i", 0.2296, 0.0411, 0.018], ["H", "2i", 0.2741, 0.4034, 0.0764], ["H", "2i", 0.3577, 0.4431, 0.7926], ["H", "2i", 0.366, 0.2267, 0.2034], ["H", "2i", 0.3767, 0.2568, 0.9454], ["Zn", "2i", 0.4012, 0.8927, 0.2557], ["C", "2i", 0.0303, 0.8186, 0.5633], ["C", "2i", 0.0861, 0.5589, 0.37], ["C", "2i", 0.0953, 0.4976, 0.7464], ["C", "2i", 0.1506, 0.7191, 0.5231], ["C", "2i", 0.1541, 0.2409, 0.5483], ["C", "2i", 0.1684, 0.6687, 0.9117], ["C", "2i", 0.215, 0.3974, 0.705], ["C", "2i", 0.2563, 0.2668, 0.9911], ["C", "2i", 0.2858, 0.1393, 0.5004], ["C", "2i", 0.3462, 0.782, 0.647], ["O", "2i", 0.1089, 0.7922, 0.9202], ["O", "2i", 0.2268, 0.0062, 0.3485], ["O", "2i", 0.2945, 0.6769, 0.0378], ["O", "2i", 0.409, 0.9451, 0.7626], ["O", "2i", 0.4359, 0.6771, 0.635], ["O", "2i", 0.4479, 0.1916, 0.6091]], "relaxed_in": "r²SCAN+rVV10", "starting_structure": "a measured one from the Crystallography Open Database"}, "ground_state": {"method": "r²SCAN+rVV10", "program": "our DFT code", "energy_above_hull_meV_per_atom": 145, "magnetic_order": "none"}, "notes_on_the_results": {"notes": ["What a shell has below the lowest energy that is counted, as in the 2s bands of N, O and F, is left out, so its count can be short. That limit may run through a band here, so the marks and centres of H 1s may depend on it."]}, "run_times": {"this_property": ["Our DFT code, r²SCAN+rVV10 single point with density of states (54 atoms, 4×4×4 k-mesh, 8×8×8 k-mesh for the density of states): 2.7 min on 16 vCPUs (AMD EPYC)."]}}